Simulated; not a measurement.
{"formula": "Cs2Au2P2S6", "space_group": "C2/m", "property": "refractive index and optical absorption", "method": {"name": "r²SCAN+rVV10 by independent particles, moved to HSE06's gap, without excitons, local fields, phonons or spin–orbit coupling", "program": "dft", "known_error": "In our tests on 54 crystals with direct gaps over 1.2 eV, it missed the refractive index measured below the gap by 3% on average, while Abbe numbers were about a quarter too high, and absorption near the edge was often only half the measured."}, "notes": ["Local fields, which are strong in a molecule or a molecular ion, would lower the index most along its bonds, and can halve the birefringence. If p, d or f levels of Au form a band edge, spin–orbit coupling mixes them, which can brighten a weak or forbidden transition, though not one that parity forbids, and can shrink the spread between polarisations.", "The onsets share the error of HSE06's gap. In our tests on 150 semiconductors to which it gave 1 to 4 eV, HSE06 missed the measured gap by 0.3 eV on average, and was up to about 1 eV too narrow in ionic ones.", "Coordinates of k are in the reciprocal axes of the conventional cell.", "The remaining notes are on the crystal's structure and ground state.", "The gap in r²SCAN+rVV10 is typically 20 to 30% too narrow, by our tests."], "caution": "Some of these results are doubtful; see the notes after them.", "values": {"refractive_index_at_long_wavelengths": 2.23, "electronic_permittivity": 4.96, "refractive_index_at_589_nm": 2.33, "refractive_index_at_589_nm_by_polarisation": {"at 7° from a": 2.25, "along b": 2.33, "nearly perpendicular to the ab plane": 2.41}, "birefringence_at_long_wavelengths": 0.136, "birefringence_at_589_nm": 0.16, "abbe_number": null, "onset_of_direct_absorption_at_1_per_μm_eV": 3.19, "onset_above_band_gap_eV": 0.47, "onset_of_direct_absorption_at_10_per_μm_eV": 3.93, "direct_absorption_at_589_nm_per_μm": 0, "efficiency_of_an_ideal_solar_cell_0.5_μm_thick_by_direct_absorption_percent": 3.7}, "structure": {"cell": {"a": 12.505, "b": 7.084, "c": 7.908, "beta": 112.01}, "sites": [["Cs", "4i", 0.2063, 0, 0.732], ["Au", "4g", 0, 0.2545, 0], ["P", "4i", 0.4708, 0, 0.3462], ["S", "4i", 0.3007, 0, 0.2289], ["S", "8j", 0.0528, 0.2568, 0.3112]], "relaxed_in": "r²SCAN+rVV10", "starting_structure": "a calculated one, made by putting other elements into a structure from the Materials Project or the Crystallography Open Database and relaxing it with the learned potential PET-OMat"}, "ground_state": {"method": "r²SCAN+rVV10", "program": "dft", "energy_above_hull_meV_per_atom": 0, "magnetic_order": "none"}, "notes_on_the_results": {"notes": ["Every transition is moved up by 0.68 eV, which makes the least direct gap 2.72 eV, as in HSE06. That is also its band gap.", "The transition across r²SCAN+rVV10's least direct gap, at the zone-boundary point k = (0, 0, 0.5), is forbidden or nearly so: its Kane energy 2|p|²/m is under 0.01 eV. The first transition at that point whose mean Kane energy is 1 eV or more lies 0.70 eV higher.", "Direct absorption that is under 1 per μm, but can still matter in a thick piece, begins at the least direct gap of 2.72 eV.", "Some polarisation reaches 1 per μm at 2.94 eV, and at 3.61 eV all of them do, a spread of 0.67 eV. The first polarisation lies along b and the last perpendicular to the bc plane, 90° apart.", "Up to 10 eV, the mean ε₂, smoothed by 0.1 eV, has peaks of 6.5 at 6.7 eV and 5.5 at 8.3 eV.", "The mean index rises by 0.0900 from 656 to 486 nm, for an Abbe number of 14.8, which doesn't count, since the crystal absorbs at or near those wavelengths.", "Sunlight (AM1.5G) offers 3.8 mA/cm² above the band gap of 2.72 eV, of which a film 500 nm thick on a mirror, with no reflection at its front, absorbs 1.7. With only the radiative loss of a perfect absorber with that gap, a film's efficiency would be 3.7%.", "Spin–orbit coupling, which is left out, narrows the least direct gap by 0.06 eV, and may move the onsets by as much."]}, "run_times": {"this_property": ["HSE06 single point with band energies (12 atoms, 30 k-points, bands at 4 k-points): 19 s on 16 vCPUs (Intel Xeon).", "r²SCAN+rVV10 single point with independent-particle optics (12 atoms, 48 k-points, 110 bands, k·p interpolation between the k-points): 79 s on 4 vCPUs (Intel Xeon).", "r²SCAN+rVV10 single point with independent-particle optics (12 atoms, 48 k-points, 1 k-point for the optics, 22 empty bands): 37 s on 4 vCPUs (Intel Xeon).", "Together these used 13 vCPU-minutes."]}}